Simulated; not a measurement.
{"formula": "SrInF5", "space_group": "C2/c", "property": "refractive index and optical absorption", "method": {"name": "r²SCAN by independent particles, moved to HSE06's gap, without excitons, local fields, phonons or spin–orbit coupling", "program": "dft", "known_error": "In our tests on 54 crystals with direct gaps over 1.2 eV, it missed the refractive index measured below the gap by 3% on average, while Abbe numbers were about a quarter too high, and absorption near the edge was often only half the measured."}, "notes": ["The onsets rest on HSE06's gap, which is too narrow in such halides, and leave out excitons, which lower a real edge and so take back part of that error. In our tests on five, that gap lay from 1.5 eV under the measured edge of absorption to 0.3 above it.", "The remaining notes are on the crystal's structure and ground state.", "The gap of a halide in r²SCAN is typically 25 to 35% too narrow, by our tests."], "structure": {"cell": {"a": 4.264, "b": 15.231, "c": 5.497, "beta": 92.7}, "sites": [["Sr", "4e", 0, 0.1726, 0.25], ["In", "4e", 0, 0.4244, 0.25], ["F", "4e", 0, 0.8763, 0.25], ["F", "8f", 0.0095, 0.3139, 0.0044], ["F", "8f", 0.2346, 0.4658, 0.5988]], "relaxed_in": "r²SCAN", "starting_structure": "a calculated one, made by putting other elements into a structure from the Materials Project or the Crystallography Open Database and relaxing it with the learned potential PET-OMat"}, "values": {"refractive_index_at_long_wavelengths": 1.54, "electronic_permittivity": 2.37, "refractive_index_at_589_nm": 1.55, "refractive_index_at_589_nm_by_polarisation": {"at 42° from c": 1.54, "at 45° from a": 1.56, "along b": 1.56}, "birefringence_at_long_wavelengths": 0.021, "birefringence_at_589_nm": 0.022, "abbe_number": 87, "onset_of_direct_absorption_at_1_per_μm_eV": 6.96, "onset_above_band_gap_eV": 0.11, "onset_of_direct_absorption_at_10_per_μm_eV": 7.57, "direct_absorption_at_589_nm_per_μm": 0, "efficiency_of_an_ideal_solar_cell_0.5_μm_thick_by_direct_absorption_percent": 0.0}, "ground_state": {"method": "r²SCAN", "program": "dft", "energy_above_hull_meV_per_atom": 0, "magnetic_order": "none"}, "notes_on_the_results": {"notes": ["Every transition is moved up by 1.41 eV, which makes the least direct gap 6.85 eV, as in HSE06. That is also its band gap.", "The transition across r²SCAN's least direct gap, at Γ, is weak: its Kane energy 2|p|²/m is 0.97 eV, as a mean over polarisations. The first transition at that point whose mean Kane energy is 1 eV or more lies 0.38 eV higher.", "Some polarisation reaches 1 per μm at 6.86 eV, and at 7.22 eV all of them do, a spread of 0.36 eV. The first polarisation lies at 10° from a and the last along b, 90° apart.", "Up to 14 eV, the mean ε₂, smoothed by 0.1 eV, has a peak of 1.1 at 9.3 eV."]}, "run_times": {"this_property": ["HSE06 single point with band energies (14 atoms, 36 k-points, bands at 4 k-points): 16 s on 16 vCPUs (AMD EPYC).", "r²SCAN single point with independent-particle optics (14 atoms, 108 k-points, 108 bands, k·p interpolation between the k-points): 58 s on 4 vCPUs (AMD EPYC).", "r²SCAN single point with independent-particle optics (14 atoms, 108 k-points, 1 k-point for the optics, 36 empty bands): 17 s on 4 vCPUs (AMD EPYC).", "Together these used 9.3 vCPU-minutes."]}}